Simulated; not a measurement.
{"formula": "ZrGeSi", "space_group": "Cmcm", "property": "relaxed structure and formation energy", "method": {"name": "r²SCAN", "program": "dft", "known_error": "On alloys and other crystals with few anions or none in our tests, it missed measured formation enthalpies by 0.05 eV per atom and volumes by 1.5% on average. Its competing phases and elements may have used one too. Put on one zero, their energies agreed within 0.13 meV per atom in nine of ten, but about one magnetic run in fifty ended in another state."}, "notes": ["A learned potential took the relaxation's first steps, and DFT finished it. No distortion of lower symmetry was looked for, except any that an order of spins or orbitals brings, so the crystal may be unstable against one.", "The hull is built from a list of measured and predicted phases of these elements, in the same method. Most of those were relaxed by a learned potential and then loosely by DFT, which in a few left the potential's cell as it was.", "In our tests the cohesive energies of 22 transition metals missed by 0.4 eV per atom on average, and a compound carries its elements' errors in proportion.", "The states at the Fermi level are averaged over about 0.1 eV.", "The formation energy is relative to ω-Zr (lower in r²SCAN than its usual form), diamond Ge and diamond Si.", "Our list of phases has no other structure of this formula, so none was compared."], "values": {"formation_energy_eV_per_atom": -0.645, "energy_above_hull_meV_per_atom": 8, "cohesive_energy_eV_per_atom": 5.39, "band_gap_eV": 0.0, "states_at_fermi_level_per_eV_per_atom": 0.2, "unenhanced_sommerfeld_coefficient_mJ_per_K2_per_mol_of_atoms": 0.48, "density_g_per_cm3": 6.07, "volume_Å3_per_atom": 17.51, "magnetic_order": "none", "dimensions_of_bonding": 3, "is_polar": false, "nearest_neighbours_Å": {"Si–Si": 2.4, "Ge–Ge": 2.64, "Zr–Si": 2.76}, "neighbours": {"Zr": "6 Si (4 at 2.76 and 2 at 2.98 Å), 4 Ge (2 at 2.89 and 2 at 2.90 Å) and 6 Zr (2 at 3.61, 2 at 3.72 and 2 at 3.76 Å)", "Ge": "4 Ge at 2.64 Å and 4 Zr (2 at 2.89 and 2 at 2.90 Å)", "Si": "2 Si at 2.40 Å (101° apart) and 6 Zr (4 at 2.76 and 2 at 2.98 Å)"}, "shortest_distances_of_other_pairs_Å": {"Ge–Si": 3.52}, "lowest_mixture_of_other_formulas": [{"formula": "ZrSi", "space_group": "Cmcm", "share_of_atoms": 0.667, "formation_energy_eV_per_atom": -0.98, "structure_is_from": "the Materials Project"}, {"formula": "Ge", "share_of_atoms": 0.333}], "energy_above_that_mixture_meV_per_atom": 8}, "structure": {"cell": {"a": 3.761, "b": 15.028, "c": 3.718}, "sites": [["Zr", "4c", 0, 0.103, 0.25], ["Ge", "4c", 0, 0.7496, 0.25], ["Si", "4c", 0, 0.4494, 0.25]], "relaxed_in": "r²SCAN", "before_relaxation": {"source": "a calculated one from the Alexandria database", "space_group": "Cmcm", "cell": {"a": 3.784, "b": 14.98, "c": 3.748}, "sites": [["Zr", "4c", 0, 0.102, 0.25], ["Ge", "4c", 0, 0.75, 0.25], ["Si", "4c", 0, 0.4481, 0.25]]}}, "notes_on_the_results": {"notes": ["The relaxed crystal is itself among the listed phases, one from Alexandria.", "No lower state came from starting with parallel spins.", "It has no gap, as the valence and conduction bands overlap, by at least 0.60 eV."]}, "run_times": {"relaxation_and_ground_state": ["The learned potential PET-MAD, first guess at the structure, which DFT may not use (6 atoms): 9 s on 4 vCPUs (Intel Xeon).", "r²SCAN single point, 5 runs (6 atoms): from 5 s (100 k-points, spin-polarised) to 25 s (880 k-points) on 4 vCPUs (Intel Xeon), summing to 72 s.", "r²SCAN relaxation, 2 runs (6 atoms, 5 steps): 10 s (384 k-points) and 24 s (880 k-points) on 4 vCPUs.", "r²SCAN single point with band energies, 3 runs (6 atoms, 448 k-points): from 13 s (bands at 25 k-points) to 21 s (bands at 351 k-points) on 4 vCPUs (Intel Xeon), summing to 49 s.", "r²SCAN single point with band energies (6 atoms, 448 k-points, bands at 1,094 k-points): 8 s on 16 vCPUs (AMD EPYC).", "Together these used 13 vCPU-minutes."]}}